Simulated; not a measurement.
{"formula": "Ti2CoIrSb2", "space_group": "Pm", "property": "spin–orbit splittings at the band edges", "method": {"name": "r²SCAN with spin–orbit coupling", "program": "dft", "known_error": "In our tests on 11 semiconductors with no atom heavier than tellurium, r²SCAN's split-off energies were typically 5% under the measured ones (in Carrier and Wei, arXiv:cond-mat/0403409), while its gaps are usually too narrow, and its spin splittings have had only one test against measurement (Sakano et al., arXiv:1205.3005)."}, "notes": ["The bands, and so the gap, were made self-consistent with spin–orbit coupling, with no atom moved.", "Coordinates of k are in the reciprocal axes of the conventional cell.", "The remaining notes are on the crystal's structure and ground state.", "r²SCAN puts the magnetic metals Cr, Fe and Co too low in energy beside many of their compounds, so one that has been made can seem unstable, most of all where that element is among its competing phases.", "With spin–orbit coupling a gap in r²SCAN is usually too narrow, so it needn't be nearer the real one than the gap without."], "caution": "The crystal's structure or ground state is in some doubt; see the notes after the results.", "values": {"r²SCAN_gap_without_the_coupling_eV": 0.99, "r²SCAN_gap_with_the_coupling_eV": 0.88, "valence_top_at": "Γ", "conduction_bottom_at": "near k = (0.5, 0.48, 0)", "valence_spin_splitting_meV": 0, "valence_spin_splitting_coefficient_α_eV_Å": "under 0.05", "conduction_spin_splitting_meV": 6, "conduction_spin_splitting_coefficient_α_eV_Å": 0.11}, "structure": {"cell": {"a": 7.362, "b": 4.239, "c": 14.079, "beta": 99.83}, "sites": [["Ti", "1a", 0, 0, 0], ["Ti", "1a", 0.2434, 0, 0.7494], ["Ti", "1a", 0.4914, 0, 0.4901], ["Ti", "1a", 0.752, 0, 0.2499], ["Ti", "1b", 0.2427, 0.5, 0.2498], ["Ti", "1b", 0.4898, 0.5, 0.9979], ["Ti", "1b", 0.7448, 0.5, 0.7473], ["Ti", "1b", 0.9942, 0.5, 0.4899], ["Co", "1a", 0.0596, 0, 0.1874], ["Co", "1a", 0.3051, 0, 0.9364], ["Co", "1a", 0.8085, 0, 0.4307], ["Co", "1b", 0.3053, 0.5, 0.43], ["Ir", "1a", 0.5551, 0, 0.6821], ["Ir", "1b", 0.0566, 0.5, 0.6831], ["Ir", "1b", 0.5583, 0.5, 0.1859], ["Ir", "1b", 0.8083, 0.5, 0.9368], ["Sb", "1a", 0.1207, 0, 0.3709], ["Sb", "1a", 0.359, 0, 0.1204], ["Sb", "1a", 0.6081, 0, 0.8741], ["Sb", "1a", 0.8662, 0, 0.6122], ["Sb", "1b", 0.1301, 0.5, 0.8758], ["Sb", "1b", 0.3655, 0.5, 0.612], ["Sb", "1b", 0.6223, 0.5, 0.3766], ["Sb", "1b", 0.8832, 0.5, 0.128]], "relaxed_in": "r²SCAN", "starting_structure": "a calculated one from the Open Quantum Materials Database"}, "ground_state": {"method": "r²SCAN", "program": "dft", "energy_above_hull_meV_per_atom": 19, "magnetic_order": "none"}, "notes_on_the_results": {"notes": ["Without the coupling, neither edge is a threefold level that lies clear of the other bands, so no split-off energy is given.", "Spins at the valence edge: the band's two branches lie within 1 meV of each other. Near Γ they have no splitting that is linear in k, or one with a coefficient under 0.05 eV Å. The fit gives about 0.026, which is too small to be resolved here.", "Spins at the conduction edge: the band's two branches lie 6.5 meV apart. The edge lies 0.031 Å⁻¹ from the zone-boundary point k = (0.5, 0.5, 0), where time reversal makes them meet, and 1.9 meV lower than the band there. Near that point they part by 2αk, with a linear coefficient α of 0.11 eV Å along [0 1 0], 0.07 along [1 0 0], and next to nothing at right angles to both. The spins mix Rashba's pattern with Dresselhaus's. Their component along any one axis makes up at most 70% of their squared length, with each direction of k weighted by its splitting squared. Rashba's pattern makes up 22% of the spins' squared length, with the same weights.", "The remaining notes are on the crystal's structure and ground state.", "The ground state's band edges weren't searched for again with spin–orbit coupling, so its gap with that may be too wide.", "Without spin–orbit coupling, a narrow gap in r²SCAN of a compound of Sb, Te, Hg or Tl can be too wide as well as too narrow."]}, "run_times": {"this_property": ["r²SCAN+SOC single point with band energies (24 atoms, 24 k-points, with a search for the band edges over many further k-points): 3.4 min on 16 vCPUs (AMD EPYC)."]}}